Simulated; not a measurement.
{"formula": "LuNbO4", "space_group": "P2/c", "property": "Bader charges", "method": {"name": "r²SCAN, with Bader's analysis of the density", "program": "our DFT code", "known_error": "In our tests on over 100 crystals, our DFT code's and VASP's mean charges of an element differed by 0.01 e in the median, and by about 0.3 e at most, in perchlorates, where our DFT code's match a calculation with all the electrons."}, "notes": ["Sites are numbered by element in the order of the structure's list, and are given only where an element's atoms differ by 0.05 e or more.", "A Bader charge is not an oxidation state: in a salt it's usually smaller, and in an alloy it also counts how the atoms share the space.", "Our own script averages the atoms' charges, and gives any maximum of the density on a bond between two like atoms of a non-metal or metalloid to those atoms.", "The remaining notes are on the crystal's structure and ground state.", "In a wide-gap oxide of Ti, V, Nb, Ta, Mo or W, the gap in r²SCAN is typically 0 to 15% below the measured edge of absorption, by our tests."], "values": {"mean_charges_e": {"Lu": 2.28, "Nb": 2.83, "O": -1.28}, "charges_of_unlike_sites_e": {"O1": -1.24, "O2": -1.31}, "mean_basin_volumes_Å3": {"Lu": 11.3, "Nb": 9.3, "O": 12.5}}, "structure": {"cell": {"a": 5.051, "b": 5.358, "c": 5.246, "beta": 95.29}, "sites": [["Lu", "2e", 0, 0.2409, 0.25], ["Nb", "2f", 0.5, 0.7088, 0.25], ["O", "4g", 0.2503, 0.0744, 0.5891], ["O", "4g", 0.2605, 0.4403, 0.9799]], "relaxed_in": "r²SCAN", "starting_structure": "a calculated one from the Materials Project"}, "ground_state": {"method": "r²SCAN", "program": "our DFT code", "energy_above_hull_meV_per_atom": 0, "magnetic_order": "none"}, "run_times": {"this_property": ["Our DFT code, r²SCAN single point with Bader charges (12 atoms, 280 k-points): 27 s on 4 vCPUs (AMD EPYC)."]}}